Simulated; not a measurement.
{"formula": "TmNiBi", "space_group": "F-43m", "property": "lattice thermal conductivity", "of": {"temperature_K": 600}, "method": {"name": "the phonons' Boltzmann equation with three-phonon, four-phonon and isotope scattering, and wave-like tunnelling between branches, on forces from r²SCAN", "program": "Our DFT code, phono3py 4.13 and FourPhonon 1.3, with our own scripts for the force constants", "known_error": "In our test of r²SCAN near 300 K on 44 crystals that are bonded in three dimensions, it lay typically 13% above single crystals' measured values and 50% above polycrystals', and one in ten was off by a factor of 2."}, "notes": ["The crystal is taken as perfectly ordered, and any mixing of its elements on one kind of site, as in a solid solution, would usually lower the conductivity, and greatly if their masses differ widely.", "The conductivity is a mean over directions, for the perfect lattice as it is at 0 K, whether or not that survives to this temperature.", "The force constants were fitted to the forces in 78 randomly displaced supercells, without the long-range forces of Born charges, for which the crystal's gap in r²SCAN is too narrow.", "The strongest bonds set the cubic forces' share, which says little of a loosely held atom.", "The carriers' medians are weighted by the heat that each mode carries, and that of the free path needn't be the product of the other two. These medians follow whichever modes still carry the heat, so more scattering can raise them.", "Branches are counted from the lowest at each wavevector.", "The phonons' mesh has 4,913 wavevectors, and a listed mode's share of the heat is that of all its equivalent wavevectors together. The modes nearest Γ also stand for the longer waves that the mesh misses, so their shares, and those of the lowest frequencies, depend on the mesh.", "Tunnelling between branches is in the conductivity, and is left out of the shares of the heat and of the medians.", "The grains' walls are taken to scatter every phonon.", "The 4f levels of Tm, which scatter phonons and hold heat in a real crystal, are left out.", "Wavevectors q are in the reciprocal axes of the conventional cell.", "The vibrations are calculated without spin–orbit coupling, which can shift them with such heavy atoms.", "Our tests of these vibrations against measurement had no crystal with a partly filled 4f shell in the core.", "The remaining notes are on the crystal's structure and ground state.", "Tm is calculated as trivalent, with its 4f electrons held in the core, so their moment and levels are left out. Its PAW file is pslibrary's, regenerated with an added f projector that was set by agreement with VASP.", "Tm's empty 4f level may really lie below the conduction band, and narrow the gap.", "Without spin–orbit coupling, the gap in r²SCAN of a compound of Pb, Bi or Po can be far wider than the real one, as it is in PbTe and Bi₂Te₃.", "The ground state's values with spin–orbit coupling are our DFT code's without it, plus the changes that VASP finds in r²SCAN, since our DFT code can't add it with our PAW files that hold 4f electrons in the core."], "caution": "The crystal's structure or ground state is in some doubt; see the notes after the results.", "values": {"conductivity_W_per_m_K": 5.9, "isotopically_pure_conductivity_W_per_m_K": 5.9, "conductivity_in_100_nm_grains_W_per_m_K": 4.2, "frequency_below_which_heat_is_carried_in_100_nm_grains_cm-1": {"50%": 73, "90%": 120}, "percent_of_heat_by_the_lowest_three_branches_in_100_nm_grains": 79, "lattice_thermal_diffusivity_mm2_per_s": 3.1, "isochoric_heat_capacity_MJ_per_m3_K": 1.91, "heat_carriers": {"median_free_path_nm": 19, "median_speed_km_per_s": 2.1, "median_lifetime_ps": 8.1, "percent_of_heat_capacity_that_carries_half_the_heat": 3.3}, "frequency_below_which_heat_is_carried_cm-1": {"50%": 63, "90%": 116}, "percent_of_heat_by_frequency_cm-1": {"0 to 20": 4, "20 to 40": 29, "40 to 60": 14, "60 to 80": 21, "80 to 100": 14, "100 to 120": 9, "120 to 140": 7, "over 140": 1}, "percent_of_heat_by_branch": {"1": 23, "2": 26, "3": 35, "4": 9, "5": 4, "6": 3, "7 to 9": 0}, "modes_that_carry_the_most_heat": [{"branch": 3, "at": "q = (1/17, 1/17, 1/17)", "equivalent_wavevectors": 8, "frequency_cm-1": 20, "speed_km_per_s": 3.8, "lifetime_ps": 190, "percent_of_heat": 8.6}, {"branch": 1, "at": "q = (2/17, 2/17, 0)", "equivalent_wavevectors": 12, "frequency_cm-1": 18, "speed_km_per_s": 2.1, "lifetime_ps": 130, "percent_of_heat": 2.1}, {"branch": 3, "at": "q = (2/17, 0, 0)", "equivalent_wavevectors": 6, "frequency_cm-1": 25, "speed_km_per_s": 4.0, "lifetime_ps": 56, "percent_of_heat": 2.1}, {"branch": 1, "at": "q = (3/17, 1/17, 1/17)", "equivalent_wavevectors": 24, "frequency_cm-1": 22, "speed_km_per_s": 2.1, "lifetime_ps": 66, "percent_of_heat": 2.0}, {"branch": 3, "at": "q = (2/17, 2/17, 0)", "equivalent_wavevectors": 12, "frequency_cm-1": 33, "speed_km_per_s": 3.7, "lifetime_ps": 37, "percent_of_heat": 2.0}, {"branch": 2, "at": "q = (3/17, 1/17, 1/17)", "equivalent_wavevectors": 24, "frequency_cm-1": 23, "speed_km_per_s": 2.3, "lifetime_ps": 49, "percent_of_heat": 1.8}, {"branch": 3, "at": "q = (3/17, 1/17, 1/17)", "equivalent_wavevectors": 24, "frequency_cm-1": 40, "speed_km_per_s": 3.8, "lifetime_ps": 15, "percent_of_heat": 1.5}, {"branch": 3, "at": "q = (5/17, 3/17, 1/17)", "equivalent_wavevectors": 48, "frequency_cm-1": 68, "speed_km_per_s": 3.4, "lifetime_ps": 9.1, "percent_of_heat": 1.3}], "heat_capacity_weighted_anharmonic_linewidth_percent_of_frequency": 1.8, "cubic_forces_at_classical_thermal_displacements_percent_of_harmonic": 21, "four_phonon_percent_of_heat_carrying_phonons_scattering": 12, "tunnelling_percent_of_conductivity": 2}, "structure": {"cell": {"a": 6.37}, "sites": [["Tm", "4a", 0, 0, 0], ["Ni", "4c", 0.25, 0.25, 0.25], ["Bi", "4b", 0.5, 0.5, 0.5]], "relaxed_in": "r²SCAN", "starting_structure": "a calculated one from the Materials Project"}, "ground_state": {"method": "r²SCAN", "program": "our DFT code", "energy_above_hull_meV_per_atom": 0, "magnetic_order_without_4f_moments": "none"}, "notes_on_the_results": {"notes": ["The conductivity would be 16% higher without four-phonon scattering, and 4% lower in the relaxation-time approximation.", "Our own correction for the longest sound waves, which phono3py's mesh samples poorly, gives 7% of the conductivity.", "By the fitted force constants, the lowest optical mode at Γ is 133 cm⁻¹, with 52% of its kinetic energy on Tm and 47% on Bi; and the lowest mode of the waves that double the cell, at X, is 68 cm⁻¹, moving the atoms mostly along the wavevector, with 50% of its kinetic energy on Bi and 50% on Tm. A mode can be low because its atoms are heavy, so these shares needn't show which atom is held most loosely.", "A separate calculation of its harmonic spectrum, by frozen waves, found no imaginary mode at its own wavevectors.", "The remaining notes are on the crystal's structure and ground state.", "The ground state's band edges weren't searched for again with spin–orbit coupling, so its gap with that may be too wide."]}, "run_times": {"this_property": ["Drawing of randomly displaced supercells: 1 s on 4 vCPUs (Intel Xeon).", "Our DFT code, r²SCAN single point, 82 runs: from 13 s (18 atoms, 48 k-points) to 73 s (30 atoms, 80 k-points) on 16 vCPUs (AMD EPYC), summing to 43 min.", "phono3py and FourPhonon, phonon Boltzmann transport with three-phonon scattering and randomly sampled four-phonon processes, after a fit of force constants to given forces (3 atoms, 4,913 three-phonon q-points): 82 s on 16 vCPUs (Intel Xeon).", "Together these used 12 vCPU-hours."]}}